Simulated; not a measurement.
{"formula": "In2AlVO6", "space_group": "R3", "property": "lattice thermal conductivity", "of": {"temperature_K": 600}, "method": {"name": "the phonons' Boltzmann equation with three-phonon, four-phonon and isotope scattering but none by spins, and wave-like tunnelling between branches, on forces from r²SCAN+U", "program": "The DFT code, phono3py 4.13 and FourPhonon 1.3, with our own scripts for the force constants", "known_error": "In our test of r²SCAN near 300 K on 7 crystals with such strongly damped phonons, it was typically a factor of 1.4 from the measured value, and mostly too low. None of those was a metal or a magnet, or held hydrogen."}, "notes": ["In and Al are ordered here on sites with like surroundings, over which a real sample may mix them at random. The conductivity is the ordered model's. Scattering by disorder is left out, so the disordered alloy's may be several times lower, above all where it mixes unlike masses.", "The conductivity is a mean over directions, for the perfect lattice as it is at 0 K, whether or not that survives to this temperature.", "The force constants were fitted to the forces in 70 randomly displaced supercells, with Born charges found by perturbation theory with PBEsol+U, on the crystal as relaxed in that, with a U of 2.4 eV on V.", "The strongest bonds set the cubic forces' share, which says little of a loosely held atom.", "The carriers' medians are weighted by the heat that each mode carries, and that of the free path needn't be the product of the other two. These medians follow whichever modes still carry the heat, so more scattering can raise them.", "Branches are counted from the lowest at each wavevector.", "The phonons' mesh has 1,089 wavevectors, and a listed mode's share of the heat is that of all its equivalent wavevectors together. The modes nearest Γ also stand for the longer waves that the mesh misses, so their shares, and those of the lowest frequencies, depend on the mesh.", "Tunnelling between branches is in the conductivity, and is left out of the shares of the heat and of the medians.", "An element's sites are numbered in the order in which the structure lists them.", "The heat capacity and the diffusivity too are the vibrations' alone.", "Wavevectors q are in the reciprocal axes of the conventional cell.", "The remaining notes are on the crystal's structure and ground state.", "In our tests on oxides, the gap in r²SCAN with a U missed measured ones by 0.5 eV on average, and was about as often too wide as too narrow.", "r²SCAN+U can choose the wrong magnetic order, or give one to a crystal that really has none."], "caution": "Some of these results are doubtful; see the notes after them.", "structure": {"cell": {"a": 5.218, "c": 13.693}, "sites": [["In", "3a", 0, 0, 0], ["In", "3a", 0, 0, 0.4993], ["Al", "3a", 0, 0, 0.7159], ["V", "3a", 0, 0, 0.2168], ["O", "9b", 0.0541, 0.7173, 0.7854], ["O", "9b", 0.0639, 0.3574, 0.2897]], "relaxed_in": "r²SCAN+U (U = 1 eV on V)", "starting_structure": "a calculated one from the Alexandria database"}, "values": {"conductivity_W_per_m_K": 4.1, "conductivity_by_axis_W_per_m_K": {"a": 4.1, "b": 4.1, "c": 4.3}, "isotopically_pure_conductivity_W_per_m_K": 4.1, "conductivity_in_100_nm_grains_W_per_m_K": 3.2, "frequency_below_which_heat_is_carried_in_100_nm_grains_cm-1": {"50%": 84, "90%": 245}, "percent_of_heat_by_the_lowest_three_branches_in_100_nm_grains": 82, "lattice_thermal_diffusivity_mm2_per_s": 1.2, "isochoric_heat_capacity_MJ_per_m3_K": 3.56, "heat_carriers": {"median_free_path_nm": 22, "median_speed_km_per_s": 3.4, "median_lifetime_ps": 5.4, "percent_of_heat_capacity_that_carries_half_the_heat": 0.52}, "frequency_below_which_heat_is_carried_cm-1": {"50%": 70, "90%": 156}, "percent_of_heat_by_frequency_cm-1": {"0 to 50": 30, "50 to 100": 45, "100 to 150": 14, "150 to 200": 2, "200 to 250": 1, "250 to 300": 2, "300 to 350": 1, "over 350": 4}, "percent_of_heat_by_branch": {"1": 22, "2": 36, "3": 29, "4": 2, "5": 1, "6": 2, "7 to 30": 9}, "modes_that_carry_the_most_heat": [{"branch": 3, "at": "q = (1/11, 0, 0)", "equivalent_wavevectors": 6, "frequency_cm-1": 50, "speed_km_per_s": 7.3, "lifetime_ps": 14, "percent_of_heat": 7.4}, {"branch": 2, "at": "q = (1/11, 0, 0)", "equivalent_wavevectors": 6, "frequency_cm-1": 24, "speed_km_per_s": 3.7, "lifetime_ps": 32, "percent_of_heat": 4.4}, {"branch": 3, "at": "q = (0, 0, 1/3)", "equivalent_wavevectors": 2, "frequency_cm-1": 53, "speed_km_per_s": 6.2, "lifetime_ps": 24, "percent_of_heat": 4.4}, {"branch": 2, "at": "q = (1/11, 0, 1/3)", "equivalent_wavevectors": 6, "frequency_cm-1": 41, "speed_km_per_s": 3.8, "lifetime_ps": 29, "percent_of_heat": 4.3}, {"branch": 1, "at": "q = (0, 1/11, 1/3)", "equivalent_wavevectors": 6, "frequency_cm-1": 39, "speed_km_per_s": 3.6, "lifetime_ps": 22, "percent_of_heat": 3.0}, {"branch": 3, "at": "q = (1/11, 0, 1/3)", "equivalent_wavevectors": 6, "frequency_cm-1": 70, "speed_km_per_s": 6.3, "lifetime_ps": 7.1, "percent_of_heat": 2.9}, {"branch": 1, "at": "q = (1/11, 0, 0)", "equivalent_wavevectors": 6, "frequency_cm-1": 23, "speed_km_per_s": 3.4, "lifetime_ps": 20, "percent_of_heat": 2.3}, {"branch": 3, "at": "q = (1/11, 1/11, 0)", "equivalent_wavevectors": 6, "frequency_cm-1": 84, "speed_km_per_s": 6.7, "lifetime_ps": 6.0, "percent_of_heat": 2.1}], "heat_capacity_weighted_anharmonic_linewidth_percent_of_frequency": 4.4, "cubic_forces_at_classical_thermal_displacements_percent_of_harmonic": 20, "four_phonon_percent_of_heat_carrying_phonons_scattering": 7, "tunnelling_percent_of_conductivity": 16}, "ground_state": {"method": "r²SCAN+U", "program": "dft", "energy_above_hull_meV_per_atom": 57, "magnetic_order": "antiferromagnetic"}, "notes_on_the_results": {"notes": ["The forces are those of the antiferromagnetic state that was calculated, at 0 K. Its spins or orbitals then have less symmetry than the crystal, so the fit averages the force constants over their domains, and misses the harmonic forces by 1.5%. Heat that the spins carry is left out, and so is their scattering of phonons. That scattering would lower the lattice's part, above all where the spins are disordered. In our test at 300 K, MnF₂, MnO and MnTe, and NiO and Fe₂O₃ with a U, came out at 0.7 to 1.4 times their measured conductivities, but Cr₂O₃ at 3.4 times.", "The conductivity would be 7% higher without four-phonon scattering, and unchanged in the relaxation-time approximation.", "Our own correction for the longest sound waves, which phono3py's mesh samples poorly, gives 12% of the conductivity.", "The grains' walls are taken to scatter every phonon. The conductivity in grains includes 0.68 W/(m K) of tunnelling, which was calculated again with the walls' scattering added to the modes' widths.", "Tunnelling isn't calculated again for the mean values without four-phonon scattering and with one isotope of each element, but is held at 0.68 W/(m K).", "By the fitted force constants, the lowest optical mode at Γ is 146 cm⁻¹, moving the atoms mostly along c, with 92% of its kinetic energy on In (47% on In2 and 45% on In1); and the lowest mode of the waves that double the cell, at q = (0, 1/2, 1), is 102 cm⁻¹, moving the atoms mostly along c, with 82% of its kinetic energy on In (45% on In1 and 37% on In2) and 10% on O. A mode can be low because its atoms are heavy, so these shares needn't show which atom is held most loosely.", "At 600 K its phonons are strongly damped. Heat then also shifts their frequencies, which is left out, and can change the value by a third or more.", "A separate calculation of its harmonic spectrum, by frozen waves, found no imaginary mode at its own wavevectors."]}, "run_times": {"this_property": ["Drawing of randomly displaced supercells: 2 s on 4 vCPUs (AMD EPYC).", "r²SCAN+U single point, 74 runs (spin-polarised): from 26 s (60 atoms, 2×2×2 k-mesh) to 4.3 min (100 atoms, 18 k-points) on 16 vCPUs, summing to 91 min.", "PBEsol+U single point, 4 runs (20 atoms, spin-polarised): from 9 s (24 k-points, light settings) to 27 s (60 k-points) on 4 vCPUs (AMD EPYC), summing to 75 s.", "PBEsol+U single point, 2 runs (20 atoms, spin-polarised): 26 s (196 k-points) and 38 s (192 k-points) on 16 vCPUs (AMD EPYC).", "PBEsol+U search for the lowest filling of the orbitals, 2 runs (20 atoms, 18 k-points, spin-polarised, light settings): 10 to 43 s each on 4 vCPUs (AMD EPYC).", "PBEsol+U relaxation, 2 runs (20 atoms, spin-polarised): 17 s (60 k-points, 5 steps) and 21 s (108 k-points, 2 steps) on 16 vCPUs (AMD EPYC).", "PBEsol+U single point with band energies, 2 runs (20 atoms, 196 k-points, spin-polarised): 24 s (bands at 29 k-points) and 48 s (bands at 285 k-points) on 16 vCPUs (AMD EPYC).", "PBEsol+U DFPT permittivity and Born charges with their ground state (20 atoms, 108 k-points, further k-points of its own for the field's response, spin-polarised): 2.0 min on 16 vCPUs (AMD EPYC).", "phono3py and FourPhonon, phonon Boltzmann transport with three-phonon scattering and randomly sampled four-phonon processes, after a fit of force constants to given forces (10 atoms, 1,089 three-phonon q-points): 5.1 min on 16 vCPUs (AMD EPYC).", "Together these used 27 vCPU-hours."]}}